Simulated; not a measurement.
{"material": "amorphous Al₀.₈Ba₀.₂O₁.₄ on 4H-SiC", "family": "amorphous insulators on GaN and silicon carbide", "design": {"channel": "4H-SiC", "host": "Al", "guest": "Ba", "share": 0.2, "nitrogen": 0}, "what": "one cell of amorphous Al₀.₈Ba₀.₂O₁.₄", "formula": "Al40Ba10O70", "method": "Quenched from the melt with the learned potential PET-MAD, which also gave the vibrations, and relaxed with its cell in r²SCAN (our DFT code). The gap with vibrations is from one snapshot, so its difference from the gap at rest is noisy. A gap is at Γ. It passes over one filled level for every 20 anions, and up to as many empty ones that are spread over fewer than ten atoms. Our DFT code is version 0.2.0, and VASP is version 6.6.1, in our patched build r10. PET-MAD gives forces in two ways, as the gradient of its energy and by a quicker direct prediction, which needn't agree with it. This cell was quenched with the gradient, and the glasses in the method's own check against measurements with the direct forces. The optical permittivity is from r²SCAN in VASP.", "check_against_measurements": {"summary": "Barriers for holes were compared with 18 photoemission values from three groups, mostly of simple oxides on GaN. A change of insulator within one group's values was 0.63 eV off, against 1.03 eV for predicting no change, but among the metal oxides alone it was hardly better than predicting no change. Barriers for electrons failed the same check (1.6 eV off, no better than no change), and oxynitrides, the interface's own dipole and the other properties are unchecked.", "properties": {"barrier for holes": {"bar": "missed, with an error in a change of 0.63 eV, where 0.5 was allowed and predicting no change gives 1.03", "least_change_taken_as_resolved": "0.65 eV"}}, "failed": {"barrier for electrons": "an error in a change of 1.63 eV, against a bar of 0.50 and 1.60 for predicting no change"}}, "known_limit": "Against 12 measured cases on GaN and SiC, ten of this method's conduction edges were within about 0.8 eV, as often high as low. MgO's was about 3 eV too low, and that of an oxide of Al and Ti 1.5 eV too high. So a change in the barrier for electrons between insulators was no better than predicting none.", "caveats": ["By our own rule, a cell is partly crystallised if its cations' strongest Bragg peak is over half a perfect crystal's. Glassy ones have 0.15 to 0.4 of it, and some lie between.", "The hybrid's gaps of these glasses can miss those of real films by about 2 eV either way. Silica's is 9.9 eV against a measured 8.9 (Afanas'ev and Stesmans, 2000), and MgO's barriers on GaN are 2.3 eV for holes and 0.1 for electrons, against a measured 1.2 and 2.8 (Supardan and colleagues, 2019)."], "quench_ps": 13.8, "partly_crystallised": false, "density_g_cm3": 3.373, "optical_permittivity_zz": 2.611, "gap_ev": {"r2scan": 4.215, "hse06": 5.203, "dielectric_dependent_pbe0": 7.202, "dielectric_dependent_pbe0_with_vibrations": 6.851}, "cations": {"Al": {"anions_around": 4.1, "median_bond_angstrom": 1.769}, "Ba": {"anions_around": 6.0, "median_bond_angstrom": 2.773}}, "largest_force_left_ev_angstrom": 0.038, "structure_from_learned_potential": {"lattice_angstrom": [[12.086, 0.0, 0.0], [0.0, 12.086, 0.0], [0.0, 0.0, 12.086]], "sites_fractional": [["Ba", 0.5206, 0.2817, 0.0577], ["Al", 0.8904, 0.356, 0.6879], ["Al", 0.6148, 0.8343, 0.5132], ["Al", 0.1648, 0.0085, 0.7716], ["Ba", 0.6419, 0.9831, 0.7435], ["O", 0.2662, 0.9243, 0.8548], ["O", 0.2785, 0.2714, 0.0343], ["O", 0.2003, 0.9582, 0.6379], ["O", 0.6502, 0.1268, 0.3693], ["Al", 0.8397, 0.8568, 0.3418], ["O", 0.8337, 0.6774, 0.6028], ["Al", 0.1548, 0.2816, 0.7354], ["O", 0.0371, 0.2684, 0.4381], ["O", 0.0203, 0.9887, 0.7844], ["Al", 0.1762, 0.6239, 0.0213], ["Al", 0.6867, 0.4489, 0.8153], ["O", 0.8161, 0.7834, 0.7941], ["Al", 0.6612, 0.2952, 0.6286], ["O", 0.6052, 0.3432, 0.2622], ["Al", 0.5167, 0.7713, 0.9358], ["O", 0.3972, 0.1984, 0.2146], ["O", 0.0071, 0.2134, 0.2357], ["O", 0.6628, 0.5866, 0.7696], ["O", 0.1748, 0.8259, 0.4565], ["O", 0.311, 0.0272, 0.0679], ["O", 0.5415, 0.9553, 0.2137], ["Al", 0.2918, 0.7851, 0.8186], ["O", 0.2921, 0.6442, 0.1083], ["Al", 0.5658, 0.1105, 0.4873], ["O", 0.417, 0.5233, 0.5409], ["O", 0.4604, 0.4789, 0.16], ["O", 0.7487, 0.8143, 0.4483], ["Al", 0.9554, 0.5865, 0.6092], ["O", 0.2323, 0.2449, 0.3676], ["O", 0.7755, 0.9524, 0.2561], ["O", 0.0593, 0.7108, 0.0701], ["O", 0.6329, 0.385, 0.5166], ["O", 0.128, 0.6567, 0.2756], ["Al", 0.3734, 0.9826, 0.9441], ["Al", 0.3782, 0.2445, 0.3492], ["O", 0.2085, 0.6832, 0.8914], ["Ba", 0.7966, 0.5172, 0.4099], ["Ba", 0.3983, 0.21, 0.7238], ["Al", 0.6617, 0.5639, 0.0256], ["Al", 0.4128, 0.5668, 0.0616], ["Ba", 0.9374, 0.4991, 0.9469], ["Al", 0.8751, 0.8162, 0.5533], ["Al", 0.5186, 0.4476, 0.466], ["Al", 0.0801, 0.9098, 0.3875], ["O", 0.5664, 0.9707, 0.5251], ["O", 0.8987, 0.4567, 0.5855], ["O", 0.4303, 0.7514, 0.822], ["O", 0.0114, 0.7968, 0.636], ["Al", 0.578, 0.4794, 0.2371], ["O", 0.5614, 0.5537, 0.3654], ["O", 0.8178, 0.3075, 0.339], ["Al", 0.1895, 0.955, 0.1485], ["Al", 0.0258, 0.744, 0.213], ["O", 0.4062, 0.3855, 0.3887], ["O", 0.7989, 0.2532, 0.641], ["O", 0.6809, 0.5537, 0.1698], ["O", 0.2173, 0.2978, 0.6034], ["Al", 0.9587, 0.3186, 0.3234], ["Al", 0.2874, 0.1623, 0.1272], ["O", 0.8888, 0.7464, 0.2588], ["Al", 0.782, 0.7806, 0.9325], ["Al", 0.9407, 0.8704, 0.7506], ["O", 0.8254, 0.4154, 0.8033], ["O", 0.8469, 0.9286, 0.6445], ["O", 0.2907, 0.8532, 0.2144], ["O", 0.2162, 0.7416, 0.6974], ["Ba", 0.4345, 0.5399, 0.7531], ["O", 0.532, 0.6418, 0.0056], ["Ba", 0.9166, 0.0687, 0.1119], ["O", 0.4643, 0.0625, 0.8696], ["Al", 0.4343, 0.8693, 0.1657], ["Al", 0.6552, 0.0381, 0.2487], ["O", 0.6464, 0.8328, 0.9374], ["Ba", 0.3495, 0.9534, 0.4572], ["Ba", 0.9662, 0.1122, 0.5929], ["O", 0.9449, 0.884, 0.4369], ["O", 0.5891, 0.1702, 0.6159], ["Al", 0.2689, 0.7022, 0.2428], ["O", 0.0965, 0.9407, 0.0379], ["Al", 0.3234, 0.5039, 0.431], ["Al", 0.1032, 0.6879, 0.7802], ["O", 0.022, 0.7843, 0.8524], ["Al", 0.1497, 0.8294, 0.5979], ["O", 0.9867, 0.4605, 0.3057], ["Al", 0.251, 0.3927, 0.9577], ["O", 0.5948, 0.3613, 0.7437], ["O", 0.2391, 0.3663, 0.8167], ["O", 0.1846, 0.4674, 0.433], ["O", 0.1026, 0.0478, 0.4116], ["Al", 0.7286, 0.6978, 0.7057], ["O", 0.1976, 0.1466, 0.7755], ["O", 0.0086, 0.6215, 0.4788], ["Al", 0.0181, 0.8333, 0.9877], ["O", 0.6328, 0.7879, 0.6479], ["O", 0.7749, 0.6487, 0.9917], ["O", 0.1431, 0.4858, 0.0044], ["O", 0.3688, 0.4816, 0.9554], ["Al", 0.1158, 0.1612, 0.3227], ["O", 0.0767, 0.8808, 0.2432], ["O", 0.025, 0.5791, 0.7378], ["Al", 0.7023, 0.2432, 0.2888], ["O", 0.4341, 0.8617, 0.0176], ["O", 0.474, 0.7362, 0.2187], ["Al", 0.4769, 0.6759, 0.351], ["O", 0.0127, 0.2909, 0.7255], ["O", 0.7038, 0.1524, 0.1688], ["O", 0.876, 0.8615, 0.0095], ["Al", 0.1658, 0.3228, 0.4749], ["O", 0.3366, 0.6275, 0.3507], ["Ba", 0.686, 0.7721, 0.1656], ["Al", 0.0751, 0.5519, 0.374], ["O", 0.5036, 0.776, 0.4448], ["O", 0.4326, 0.1527, 0.4481], ["O", 0.1825, 0.0915, 0.2073], ["O", 0.6553, 0.4398, 0.9577]]}, "structure_after_r2scan": {"lattice_angstrom": [[12.03, 0.028, 0.042], [0.028, 11.889, 0.304], [0.042, 0.304, 12.305]], "sites_fractional": [["Ba", 0.5236, 0.2753, 0.0585], ["Al", 0.8871, 0.3457, 0.6997], ["Al", 0.6144, 0.8289, 0.5151], ["Al", 0.1647, 0.0127, 0.7704], ["Ba", 0.6417, 0.9798, 0.7394], ["O", 0.2645, 0.9274, 0.8562], ["O", 0.2802, 0.2747, 0.0254], ["O", 0.2005, 0.9692, 0.6382], ["O", 0.6578, 0.1192, 0.3721], ["Al", 0.8388, 0.8499, 0.3436], ["O", 0.8392, 0.6777, 0.6103], ["Al", 0.1556, 0.2831, 0.7349], ["O", 0.0356, 0.2711, 0.4347], ["O", 0.0197, 0.9897, 0.7796], ["Al", 0.1744, 0.6247, 0.023], ["Al", 0.687, 0.4363, 0.8222], ["O", 0.8137, 0.7848, 0.7935], ["Al", 0.6605, 0.2911, 0.6329], ["O", 0.5943, 0.3353, 0.2744], ["Al", 0.516, 0.7766, 0.938], ["O", 0.3902, 0.1994, 0.2117], ["O", 0.0072, 0.2274, 0.233], ["O", 0.6709, 0.5774, 0.7726], ["O", 0.1774, 0.8309, 0.4622], ["O", 0.3091, 0.0304, 0.0656], ["O", 0.5393, 0.962, 0.2118], ["Al", 0.2926, 0.7886, 0.8213], ["O", 0.2914, 0.6408, 0.1082], ["Al", 0.5675, 0.109, 0.4865], ["O", 0.4181, 0.5183, 0.5396], ["O", 0.4594, 0.471, 0.1547], ["O", 0.7491, 0.81, 0.4525], ["Al", 0.9586, 0.5821, 0.6156], ["O", 0.232, 0.2438, 0.3652], ["O", 0.775, 0.9479, 0.2551], ["O", 0.059, 0.7118, 0.0731], ["O", 0.6334, 0.3867, 0.5222], ["O", 0.1301, 0.659, 0.2782], ["Al", 0.3694, 0.9876, 0.9425], ["Al", 0.379, 0.2475, 0.3426], ["O", 0.2066, 0.6869, 0.8936], ["Ba", 0.7962, 0.5201, 0.4211], ["Ba", 0.4, 0.2154, 0.7245], ["Al", 0.66, 0.5595, 0.0253], ["Al", 0.4109, 0.5631, 0.0565], ["Ba", 0.939, 0.5029, 0.9383], ["Al", 0.8783, 0.8168, 0.5545], ["Al", 0.5181, 0.4433, 0.4638], ["Al", 0.0801, 0.9081, 0.3849], ["O", 0.5641, 0.9663, 0.5269], ["O", 0.8924, 0.455, 0.6008], ["O", 0.4329, 0.7593, 0.825], ["O", 0.0168, 0.7998, 0.6405], ["Al", 0.5731, 0.4742, 0.2366], ["O", 0.5615, 0.5508, 0.3602], ["O", 0.8155, 0.3124, 0.339], ["Al", 0.1865, 0.9565, 0.1454], ["Al", 0.0254, 0.7443, 0.2125], ["O", 0.4034, 0.3859, 0.39], ["O", 0.7967, 0.245, 0.6501], ["O", 0.6788, 0.5458, 0.1667], ["O", 0.2135, 0.2911, 0.6011], ["Al", 0.9569, 0.3264, 0.3223], ["Al", 0.2845, 0.1656, 0.1223], ["O", 0.8888, 0.7417, 0.2621], ["Al", 0.7817, 0.7826, 0.9303], ["Al", 0.9403, 0.8714, 0.7484], ["O", 0.825, 0.3935, 0.8185], ["O", 0.848, 0.9295, 0.6393], ["O", 0.29, 0.8533, 0.2101], ["O", 0.2213, 0.7473, 0.7011], ["Ba", 0.4438, 0.5525, 0.7458], ["O", 0.5317, 0.6424, 0.0068], ["Ba", 0.9212, 0.0729, 0.119], ["O", 0.4647, 0.0663, 0.8677], ["Al", 0.4349, 0.8748, 0.1621], ["Al", 0.6562, 0.0376, 0.2508], ["O", 0.6466, 0.8373, 0.9349], ["Ba", 0.3548, 0.9531, 0.4426], ["Ba", 0.9675, 0.1145, 0.5867], ["O", 0.9454, 0.8773, 0.434], ["O", 0.5864, 0.1677, 0.6118], ["Al", 0.2711, 0.7, 0.2382], ["O", 0.0935, 0.9422, 0.0374], ["Al", 0.3224, 0.504, 0.434], ["Al", 0.1035, 0.6918, 0.78], ["O", 0.0178, 0.7816, 0.8548], ["Al", 0.1544, 0.8389, 0.6009], ["O", 0.9831, 0.4712, 0.3117], ["Al", 0.2506, 0.3986, 0.9473], ["O", 0.5966, 0.3526, 0.7484], ["O", 0.2364, 0.3747, 0.8092], ["O", 0.1841, 0.4663, 0.4338], ["O", 0.0961, 0.0484, 0.4036], ["Al", 0.7325, 0.6945, 0.7092], ["O", 0.2028, 0.1492, 0.7849], ["O", 0.0108, 0.6184, 0.4857], ["Al", 0.0166, 0.836, 0.9849], ["O", 0.6303, 0.7785, 0.6488], ["O", 0.7736, 0.6465, 0.9899], ["O", 0.142, 0.486, 0.0016], ["O", 0.368, 0.4894, 0.947], ["Al", 0.1152, 0.1657, 0.3161], ["O", 0.0746, 0.8825, 0.2429], ["O", 0.0291, 0.5787, 0.7412], ["Al", 0.7032, 0.2431, 0.2915], ["O", 0.4342, 0.8656, 0.0177], ["O", 0.4775, 0.7398, 0.2177], ["Al", 0.4792, 0.677, 0.3491], ["O", 0.0132, 0.2827, 0.7279], ["O", 0.7064, 0.1579, 0.1732], ["O", 0.8735, 0.8625, 0.006], ["Al", 0.1662, 0.3178, 0.4723], ["O", 0.3385, 0.6291, 0.3499], ["Ba", 0.6915, 0.7687, 0.1607], ["Al", 0.0747, 0.5552, 0.3794], ["O", 0.5073, 0.7719, 0.4429], ["O", 0.4372, 0.152, 0.4393], ["O", 0.1763, 0.0945, 0.2007], ["O", 0.6502, 0.4349, 0.9611]]}, "run_times": ["r²SCAN and HSE06 on the channel's crystal in our DFT code (8 atoms): 8 s on 16 vCPUs (Intel Xeon).", "melt and quench of the insulator on the channel with PET-MAD, 10 runs (288 atoms): 716 to 3,386 s each on 16 vCPUs (AMD EPYC, Intel Xeon).", "r²SCAN relaxation of the stack in our DFT code, 10 runs (384 atoms): 146 to 328 s each on 16 vCPUs (AMD EPYC, Intel Xeon).", "melt, quench and vibrations of the glass with PET-MAD, on its energy's gradient, 6 runs (120 atoms): 2,429 to 3,862 s each on 4 vCPUs (AMD EPYC, Intel Xeon).", "r²SCAN relaxation of the glass in our DFT code, 6 runs (120 atoms): 106 to 213 s each on 16 vCPUs (AMD EPYC, Intel Xeon).", "levels of the glass in our DFT code, once with HSE06 and twice with dielectric-dependent PBE0, 6 runs (120 atoms): 212 to 446 s each on 16 vCPUs (AMD EPYC)."]}